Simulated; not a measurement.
{"formula": "Zr6MoRh5", "space_group": "Cmmm", "property": "relaxed structure and formation energy", "method": {"name": "r²SCAN", "program": "dft", "known_error": "On alloys and other crystals with few anions or none in our tests, it missed measured formation enthalpies by 0.05 eV per atom and volumes by 1.5% on average. Its competing phases and elements may have used any of our builds. Put on one zero, their energies agreed within 0.13 meV per atom in nine of ten, but about one magnetic run in fifty ended in another state."}, "notes": ["A learned potential took the relaxation's first steps, and DFT finished it. No distortion of lower symmetry was looked for, except any that an order of spins or orbitals brings, so the crystal may be unstable against one.", "The hull is built from a list of measured and predicted phases of these elements, in the same method. Most of those were relaxed by a learned potential and then loosely by DFT, which in a few left the potential's cell as it was.", "In our tests the cohesive energies of 22 transition metals missed by 0.4 eV per atom on average, and a compound carries its elements' errors in proportion.", "The states at the Fermi level are averaged over about 0.1 eV.", "A label such as Zr1 counts that element's sites, in the structure's order.", "The formation energy is relative to ω-Zr (lower in r²SCAN than its usual form), bcc Mo and fcc Rh.", "Our list of phases has no other structure of this formula, so none was compared."], "values": {"formation_energy_eV_per_atom": -0.72, "energy_above_hull_meV_per_atom": 23, "cohesive_energy_eV_per_atom": 6.3, "band_gap_eV": 0.0, "states_at_fermi_level_per_eV_per_atom": 0.65, "unenhanced_sommerfeld_coefficient_mJ_per_K2_per_mol_of_atoms": 1.53, "density_g_per_cm3": 9.04, "volume_Å3_per_atom": 17.73, "magnetic_order": "none", "dimensions_of_bonding": 3, "is_polar": false, "nearest_neighbours_Å": {"Zr–Mo": 2.84, "Zr–Rh": 2.84}, "neighbours": {"Zr1": "2 Mo at 2.84 Å, 6 Rh (4 at 2.85 and 2 at 2.86 Å) and 6 Zr (4 at 3.27, 1 at 3.30 and 1 at 3.31 Å)", "Zr2": "7 Rh (5 at 2.84 and 2 at 2.85 Å), 1 Mo at 2.84 Å and 6 Zr at 3.27 to 3.32 Å", "Mo": "8 Zr at 2.84 Å and 6 Rh (4 at 3.29 and 2 at 3.31 Å)", "Rh1": "8 Zr (4 at 2.84 and 4 at 2.85 Å), 4 Rh at 3.28 Å and 2 Mo at 3.31 Å", "Rh2": "8 Zr (2 at 2.84, 4 at 2.85 and 2 at 2.86 Å), 4 Rh (2 at 3.25 and 2 at 3.31 Å) and 2 Mo at 3.29 Å", "Rh3": "8 Zr (6 at 2.84 and 2 at 2.85 Å) and 6 Rh (2 at 3.27, 2 at 3.28 and 2 at 3.31 Å)"}, "lowest_mixture_of_other_formulas": [{"formula": "ZrRh", "space_group": "Pnma", "share_of_atoms": 0.771, "formation_energy_eV_per_atom": -0.871, "structure_is_from": "the Materials Project"}, {"formula": "ZrMo2", "space_group": "Fd-3m", "share_of_atoms": 0.125, "formation_energy_eV_per_atom": -0.13, "structure_is_from": "the Materials Project"}, {"formula": "Zr7Rh3", "space_group": "P6_3mc", "share_of_atoms": 0.104, "formation_energy_eV_per_atom": -0.532, "structure_is_from": "Alexandria"}], "energy_above_that_mixture_meV_per_atom": 23}, "structure": {"cell": {"a": 4.631, "b": 13.894, "c": 6.614}, "sites": [["Zr", "4k", 0, 0, 0.2498], ["Zr", "8n", 0, 0.3338, 0.2509], ["Mo", "2b", 0.5, 0, 0], ["Rh", "2c", 0.5, 0, 0.5], ["Rh", "4i", 0, 0.1682, 0], ["Rh", "4j", 0, 0.1671, 0.5]], "relaxed_in": "r²SCAN", "before_relaxation": {"source": "a calculated one from the Alexandria database", "space_group": "Cmmm", "cell": {"a": 4.659, "b": 13.968, "c": 6.652}, "sites": [["Zr", "4k", 0, 0, 0.2493], ["Zr", "8n", 0, 0.334, 0.2505], ["Mo", "2b", 0.5, 0, 0], ["Rh", "2c", 0.5, 0, 0.5], ["Rh", "4i", 0, 0.168, 0], ["Rh", "4j", 0, 0.1668, 0.5]]}}, "notes_on_the_results": {"notes": ["The relaxed crystal is itself among the listed phases, one from Alexandria.", "No lower state came from starting with parallel or opposed spins."]}, "run_times": {"relaxation_and_ground_state": ["The learned potential PET-MAD, first guess at the structure, which DFT may not use (12 atoms): 9 s on 4 vCPUs (Intel Xeon).", "r²SCAN single point, 10 runs (12 atoms): from 13 s (144 k-points, light settings) to 40 s (144 k-points, spin-polarised, light settings) on 4 vCPUs (AMD EPYC), summing to 4.5 min.", "r²SCAN single point (12 atoms, 432 k-points): 12 s on 16 vCPUs (AMD EPYC).", "r²SCAN relaxation, 2 runs (12 atoms): 13 s (200 k-points, 5 steps) and 16 s (432 k-points, 4 steps) on 16 vCPUs (AMD EPYC).", "r²SCAN single point with band energies (12 atoms, 192 k-points, bands at 188 k-points): 12 s on 16 vCPUs (AMD EPYC).", "Together these used 33 vCPU-minutes."]}}